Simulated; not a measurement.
{"formula": "Ca3Al2N4", "space_group": "P2_1/c", "property": "infrared spectrum", "method": {"name": "r²SCAN, from the harmonic vibrations at Γ and the Born charges", "program": "dft", "known_error": "In our tests of r²SCAN on 200 measured infrared and Raman lines of 41 crystals, half of the frequencies were within 1.6% and nine in ten within 7%, soft ones worst, but no intensity was compared with a measurement."}, "notes": ["By symmetry, the optical modes are 27Ag + 27Bg, seen in Raman spectra alone; and 26Au + 25Bu, seen in infrared spectra alone.", "Only a few kinds of bond are examined in naming a mode's motion, so it may also stretch others.", "The lines are at their harmonic, transverse frequencies. Stability away from Γ wasn't calculated. Intensities are areas, averaged over directions and for a mole of the formula as it's written. A relative one has the largest as 100, and is null where symmetry forbids the line. Brackets give the direction of the field that is absorbed. Only the main shares of the kinetic energy are given.", "The remaining notes are on the crystal's structure and ground state.", "The gap in r²SCAN is typically 20 to 30% too narrow, by our tests."], "structure": {"cell": {"a": 9.542, "b": 5.779, "c": 9.525, "beta": 111.7}, "sites": [["Ca", "4e", 0.0345, 0.1532, 0.1709], ["Ca", "4e", 0.3173, 0.6199, 0.8994], ["Ca", "4e", 0.4493, 0.0954, 0.8154], ["Al", "4e", 0.1192, 0.6107, 0.1086], ["Al", "4e", 0.2414, 0.1428, 0.9886], ["N", "4e", 0.1011, 0.1017, 0.4482], ["N", "4e", 0.1994, 0.011, 0.7981], ["N", "4e", 0.2032, 0.5983, 0.6056], ["N", "4e", 0.4384, 0.2383, 0.5632]], "relaxed_in": "r²SCAN", "starting_structure": "a measured one from the Crystallography Open Database"}, "values": {"infrared_active_lines": 51, "strongest_line_cm-1": 603, "its_intensity_km_per_mol": 1173, "total_intensity_km_per_mol": 9372, "highest_polar_longitudinal_frequency_cm-1": 911, "lines": [{"frequency_cm-1": 108, "symmetry": "Au (∥ b)", "relative_intensity": 4, "raman_active": false, "kinetic_energy": "Ca 69%, N 18%"}, {"frequency_cm-1": 114, "symmetry": "Bg", "relative_intensity": null, "raman_active": true, "kinetic_energy": "Ca 48%, N 39%"}, {"frequency_cm-1": 118, "symmetry": "Ag", "relative_intensity": null, "raman_active": true, "kinetic_energy": "Ca 84%"}, {"frequency_cm-1": 129, "symmetry": "Bg", "relative_intensity": null, "raman_active": true, "kinetic_energy": "Ca 80%"}, {"frequency_cm-1": 130, "symmetry": "Ag", "relative_intensity": null, "raman_active": true, "kinetic_energy": "Ca 72%, N 20%"}, {"frequency_cm-1": 132, "symmetry": "Bu (⊥ b)", "relative_intensity": 7, "raman_active": false, "kinetic_energy": "Ca 83%"}, {"frequency_cm-1": 139, "symmetry": "Au (∥ b)", "relative_intensity": 0, "raman_active": false, "kinetic_energy": "Ca 77%, N 17%"}, {"frequency_cm-1": 152, "symmetry": "Bu (⊥ b)", "relative_intensity": 5, "raman_active": false, "kinetic_energy": "N 41%, Ca 40%, Al 20%"}, {"frequency_cm-1": 156, "symmetry": "Ag", "relative_intensity": null, "raman_active": true, "kinetic_energy": "Ca 86%"}, {"frequency_cm-1": 161, "symmetry": "Au (∥ b)", "relative_intensity": 0, "raman_active": false, "kinetic_energy": "Ca 88%"}, {"frequency_cm-1": 166, "symmetry": "Bg", "relative_intensity": null, "raman_active": true, "kinetic_energy": "Ca 88%"}, {"frequency_cm-1": 168, "symmetry": "Bu (⊥ b)", "relative_intensity": 3, "raman_active": false, "kinetic_energy": "Ca 90%"}, {"frequency_cm-1": 171, "symmetry": "Bg", "relative_intensity": null, "raman_active": true, "kinetic_energy": "Ca 88%"}, {"frequency_cm-1": 178, "symmetry": "Au (∥ b)", "relative_intensity": 0, "raman_active": false, "kinetic_energy": "Ca 60%, N 24%, Al 16%"}, {"frequency_cm-1": 180, "symmetry": "Ag", "relative_intensity": null, "raman_active": true, "kinetic_energy": "Ca 89%"}, {"frequency_cm-1": 188, "symmetry": "Au (∥ b)", "relative_intensity": 0, "raman_active": false, "kinetic_energy": "Ca 89%"}, {"frequency_cm-1": 190, "symmetry": "Bu (⊥ b)", "relative_intensity": 0, "raman_active": false, "kinetic_energy": "Ca 70%, N 16%"}, {"frequency_cm-1": 191, "symmetry": "Ag", "relative_intensity": null, "raman_active": true, "kinetic_energy": "Ca 74%, N 19%"}, {"frequency_cm-1": 197, "symmetry": "Au (∥ b)", "relative_intensity": 5, "raman_active": false, "kinetic_energy": "Ca 66%, N 26%"}, {"frequency_cm-1": 199, "symmetry": "Bg", "relative_intensity": null, "raman_active": true, "kinetic_energy": "Ca 84%"}, {"frequency_cm-1": 204, "symmetry": "Ag", "relative_intensity": null, "raman_active": true, "kinetic_energy": "Ca 83%"}, {"frequency_cm-1": 208, "symmetry": "Bg", "relative_intensity": null, "raman_active": true, "kinetic_energy": "Ca 83%"}, {"frequency_cm-1": 212, "symmetry": "Au (∥ b)", "relative_intensity": 1, "raman_active": false, "kinetic_energy": "Ca 67%, Al 18%, N 15%"}, {"frequency_cm-1": 215, "symmetry": "Bu (⊥ b)", "relative_intensity": 1, "raman_active": false, "kinetic_energy": "Ca 92%"}, {"frequency_cm-1": 217, "symmetry": "Au (∥ b)", "relative_intensity": 0, "raman_active": false, "kinetic_energy": "Ca 81%, N 17%"}, {"frequency_cm-1": 226, "symmetry": "Ag", "relative_intensity": null, "raman_active": true, "kinetic_energy": "Ca 75%, N 15%"}, {"frequency_cm-1": 226, "symmetry": "Bu (⊥ b)", "relative_intensity": 44, "raman_active": false, "kinetic_energy": "Ca 60%, N 29%"}, {"frequency_cm-1": 232, "symmetry": "Bg", "relative_intensity": null, "raman_active": true, "kinetic_energy": "Ca 61%, N 21%, Al 18%"}, {"frequency_cm-1": 234, "symmetry": "Au (∥ b)", "relative_intensity": 34, "raman_active": false, "kinetic_energy": "Ca 51%, N 29%, Al 20%"}, {"frequency_cm-1": 237, "symmetry": "Ag", "relative_intensity": null, "raman_active": true, "kinetic_energy": "Ca 87%"}, {"frequency_cm-1": 242, "symmetry": "Bu (⊥ b)", "relative_intensity": 6, "raman_active": false, "kinetic_energy": "Ca 82%"}, {"frequency_cm-1": 246, "symmetry": "Ag", "relative_intensity": null, "raman_active": true, "kinetic_energy": "N 46%, Ca 29%, Al 25%"}, {"frequency_cm-1": 248, "symmetry": "Bg", "relative_intensity": null, "raman_active": true, "kinetic_energy": "Ca 87%"}, {"frequency_cm-1": 254, "symmetry": "Bu (⊥ b)", "relative_intensity": 20, "raman_active": false, "kinetic_energy": "Ca 61%, N 26%"}, {"frequency_cm-1": 256, "symmetry": "Bg", "relative_intensity": null, "raman_active": true, "kinetic_energy": "N 43%, Ca 42%, Al 15%"}, {"frequency_cm-1": 260, "symmetry": "Au (∥ b)", "relative_intensity": 8, "raman_active": false, "kinetic_energy": "Ca 83%"}, {"frequency_cm-1": 263, "symmetry": "Ag", "relative_intensity": null, "raman_active": true, "kinetic_energy": "Ca 71%, N 19%"}, {"frequency_cm-1": 269, "symmetry": "Ag", "relative_intensity": null, "raman_active": true, "kinetic_energy": "Ca 60%, N 33%"}, {"frequency_cm-1": 271, "symmetry": "Au (∥ b)", "relative_intensity": 11, "raman_active": false, "kinetic_energy": "N 49%, Ca 33%, Al 17%"}, {"frequency_cm-1": 273, "symmetry": "Bu (⊥ b)", "relative_intensity": 52, "raman_active": false, "kinetic_energy": "Ca 54%, N 24%, Al 22%"}, {"frequency_cm-1": 274, "symmetry": "Bg", "relative_intensity": null, "raman_active": true, "kinetic_energy": "Ca 53%, N 32%, Al 15%"}, {"frequency_cm-1": 286, "symmetry": "Bu (⊥ b)", "relative_intensity": 5, "raman_active": false, "kinetic_energy": "N 73%, Ca 17%"}, {"frequency_cm-1": 290, "symmetry": "Ag", "relative_intensity": null, "raman_active": true, "kinetic_energy": "N 52%, Ca 31%, Al 17%"}, {"frequency_cm-1": 296, "symmetry": "Bu (⊥ b)", "relative_intensity": 0, "raman_active": false, "kinetic_energy": "Ca 85%"}, {"frequency_cm-1": 296, "symmetry": "Au (∥ b)", "relative_intensity": 10, "raman_active": false, "kinetic_energy": "N 68%, Ca 19%"}, {"frequency_cm-1": 300, "symmetry": "Bg", "relative_intensity": null, "raman_active": true, "kinetic_energy": "N 55%, Al 23%, Ca 21%"}, {"frequency_cm-1": 308, "symmetry": "Bg", "relative_intensity": null, "raman_active": true, "kinetic_energy": "Ca 52%, N 38%"}, {"frequency_cm-1": 314, "symmetry": "Bg", "relative_intensity": null, "raman_active": true, "kinetic_energy": "Ca 49%, N 27%, Al 24%"}, {"frequency_cm-1": 315, "symmetry": "Ag", "relative_intensity": null, "raman_active": true, "kinetic_energy": "N 51%, Al 35%"}, {"frequency_cm-1": 320, "symmetry": "Bu (⊥ b)", "relative_intensity": 12, "raman_active": false, "kinetic_energy": "N 77%, Ca 19%"}, {"frequency_cm-1": 323, "symmetry": "Au (∥ b)", "relative_intensity": 7, "raman_active": false, "kinetic_energy": "N 78%, Ca 15%"}, {"frequency_cm-1": 337, "symmetry": "Bg", "relative_intensity": null, "raman_active": true, "kinetic_energy": "N 58%, Al 33%"}, {"frequency_cm-1": 338, "symmetry": "Ag", "relative_intensity": null, "raman_active": true, "kinetic_energy": "N 74%, Al 18%"}, {"frequency_cm-1": 340, "symmetry": "Au (∥ b)", "relative_intensity": 0, "raman_active": false, "kinetic_energy": "N 50%, Al 45%"}, {"frequency_cm-1": 345, "symmetry": "Bu (⊥ b)", "relative_intensity": 1, "raman_active": false, "kinetic_energy": "N 87%"}, {"frequency_cm-1": 361, "symmetry": "Ag", "relative_intensity": null, "raman_active": true, "kinetic_energy": "N 55%, Al 37%"}, {"frequency_cm-1": 361, "symmetry": "Au (∥ b)", "relative_intensity": 7, "raman_active": false, "kinetic_energy": "N 59%, Al 32%"}, {"frequency_cm-1": 363, "symmetry": "Bu (⊥ b)", "relative_intensity": 14, "raman_active": false, "kinetic_energy": "N 69%, Al 22%"}, {"frequency_cm-1": 375, "symmetry": "Bg", "relative_intensity": null, "raman_active": true, "kinetic_energy": "N 55%, Al 38%"}, {"frequency_cm-1": 381, "symmetry": "Ag", "relative_intensity": null, "raman_active": true, "kinetic_energy": "Al 58%, N 35%"}, {"frequency_cm-1": 384, "symmetry": "Bg", "relative_intensity": null, "raman_active": true, "kinetic_energy": "N 78%"}, {"frequency_cm-1": 389, "symmetry": "Ag", "relative_intensity": null, "raman_active": true, "kinetic_energy": "N 89%"}, {"frequency_cm-1": 402, "symmetry": "Au (∥ b)", "relative_intensity": 0, "raman_active": false, "kinetic_energy": "N 52%, Al 45%"}, {"frequency_cm-1": 403, "symmetry": "Bu (⊥ b)", "relative_intensity": 8, "raman_active": false, "kinetic_energy": "N 59%, Al 36%"}, {"frequency_cm-1": 406, "symmetry": "Bg", "relative_intensity": null, "raman_active": true, "kinetic_energy": "N 48%, Al 44%"}, {"frequency_cm-1": 422, "symmetry": "Ag", "relative_intensity": null, "raman_active": true, "kinetic_energy": "N 63%, Al 36%"}, {"frequency_cm-1": 425, "symmetry": "Bu (⊥ b)", "relative_intensity": 26, "raman_active": false, "kinetic_energy": "Al 68%, N 26%"}, {"frequency_cm-1": 425, "symmetry": "Bg", "relative_intensity": null, "raman_active": true, "kinetic_energy": "N 62%, Al 35%"}, {"frequency_cm-1": 428, "symmetry": "Au (∥ b)", "relative_intensity": 0, "raman_active": false, "kinetic_energy": "N 48%, Al 41%"}, {"frequency_cm-1": 436, "symmetry": "Ag", "relative_intensity": null, "raman_active": true, "kinetic_energy": "N 62%, Al 33%"}, {"frequency_cm-1": 448, "symmetry": "Au (∥ b)", "relative_intensity": 53, "raman_active": false, "kinetic_energy": "N 72%, Al 24%"}, {"frequency_cm-1": 452, "symmetry": "Bu (⊥ b)", "relative_intensity": 14, "raman_active": false, "kinetic_energy": "N 82%, Al 16%"}, {"frequency_cm-1": 455, "symmetry": "Bg", "relative_intensity": null, "raman_active": true, "kinetic_energy": "N 51%, Al 44%"}, {"frequency_cm-1": 470, "symmetry": "Bu (⊥ b)", "relative_intensity": 45, "raman_active": false, "kinetic_energy": "N 50%, Al 47%"}, {"frequency_cm-1": 474, "symmetry": "Ag", "relative_intensity": null, "raman_active": true, "kinetic_energy": "N 59%, Al 36%"}, {"frequency_cm-1": 502, "symmetry": "Bg", "relative_intensity": null, "raman_active": true, "kinetic_energy": "N 60%, Al 33%"}, {"frequency_cm-1": 502, "symmetry": "Bu (⊥ b)", "relative_intensity": 17, "raman_active": false, "kinetic_energy": "Al 60%, N 37%"}, {"frequency_cm-1": 513, "symmetry": "Au (∥ b)", "relative_intensity": 10, "raman_active": false, "kinetic_energy": "Al 74%, N 21%"}, {"frequency_cm-1": 515, "symmetry": "Bg", "relative_intensity": null, "raman_active": true, "kinetic_energy": "Al 56%, N 40%"}, {"frequency_cm-1": 516, "symmetry": "Au (∥ b)", "relative_intensity": 6, "raman_active": false, "kinetic_energy": "N 62%, Al 35%"}, {"frequency_cm-1": 524, "symmetry": "Ag", "relative_intensity": null, "raman_active": true, "kinetic_energy": "Al 85%"}, {"frequency_cm-1": 536, "symmetry": "Au (∥ b)", "relative_intensity": 4, "raman_active": false, "kinetic_energy": "N 60%, Al 35%"}, {"frequency_cm-1": 537, "symmetry": "Ag", "relative_intensity": null, "raman_active": true, "kinetic_energy": "Al 55%, N 43%"}, {"frequency_cm-1": 537, "symmetry": "Bu (⊥ b)", "relative_intensity": 13, "raman_active": false, "kinetic_energy": "Al 71%, N 24%"}, {"frequency_cm-1": 549, "symmetry": "Bg", "relative_intensity": null, "raman_active": true, "kinetic_energy": "N 71%, Al 26%", "motion": "stretches Al–N"}, {"frequency_cm-1": 587, "symmetry": "Bg", "relative_intensity": null, "raman_active": true, "kinetic_energy": "Al 58%, N 38%", "motion": "stretches Al–N"}, {"frequency_cm-1": 594, "symmetry": "Ag", "relative_intensity": null, "raman_active": true, "kinetic_energy": "N 76%, Al 23%", "motion": "stretches Al–N"}, {"frequency_cm-1": 603, "symmetry": "Bu (⊥ b)", "relative_intensity": 100, "raman_active": false, "kinetic_energy": "N 64%, Al 36%", "motion": "stretches Al–N"}, {"frequency_cm-1": 627, "symmetry": "Au (∥ b)", "relative_intensity": 12, "raman_active": false, "kinetic_energy": "N 72%, Al 27%", "motion": "stretches Al–N"}, {"frequency_cm-1": 650, "symmetry": "Bu (⊥ b)", "relative_intensity": 40, "raman_active": false, "kinetic_energy": "N 74%, Al 25%", "motion": "stretches Al–N"}, {"frequency_cm-1": 655, "symmetry": "Au (∥ b)", "relative_intensity": 4, "raman_active": false, "kinetic_energy": "N 75%, Al 25%", "motion": "stretches Al–N"}, {"frequency_cm-1": 689, "symmetry": "Bg", "relative_intensity": null, "raman_active": true, "kinetic_energy": "N 74%, Al 25%", "motion": "stretches Al–N"}, {"frequency_cm-1": 692, "symmetry": "Ag", "relative_intensity": null, "raman_active": true, "kinetic_energy": "N 76%, Al 23%", "motion": "stretches Al–N"}, {"frequency_cm-1": 694, "symmetry": "Au (∥ b)", "relative_intensity": 58, "raman_active": false, "kinetic_energy": "N 70%, Al 29%", "motion": "stretches Al–N"}, {"frequency_cm-1": 723, "symmetry": "Bu (⊥ b)", "relative_intensity": 11, "raman_active": false, "kinetic_energy": "N 80%, Al 17%", "motion": "stretches Al–N"}, {"frequency_cm-1": 734, "symmetry": "Ag", "relative_intensity": null, "raman_active": true, "kinetic_energy": "N 91%", "motion": "stretches Al–N"}, {"frequency_cm-1": 742, "symmetry": "Bg", "relative_intensity": null, "raman_active": true, "kinetic_energy": "N 88%", "motion": "stretches Al–N"}, {"frequency_cm-1": 754, "symmetry": "Bu (⊥ b)", "relative_intensity": 36, "raman_active": false, "kinetic_energy": "N 80%, Al 20%", "motion": "stretches Al–N"}, {"frequency_cm-1": 755, "symmetry": "Ag", "relative_intensity": null, "raman_active": true, "kinetic_energy": "N 79%, Al 21%", "motion": "stretches Al–N"}, {"frequency_cm-1": 780, "symmetry": "Au (∥ b)", "relative_intensity": 22, "raman_active": false, "kinetic_energy": "N 84%, Al 15%", "motion": "stretches Al–N"}, {"frequency_cm-1": 787, "symmetry": "Bg", "relative_intensity": null, "raman_active": true, "kinetic_energy": "N 85%", "motion": "stretches Al–N"}, {"frequency_cm-1": 869, "symmetry": "Bu (⊥ b)", "relative_intensity": 46, "raman_active": false, "kinetic_energy": "N 88%", "motion": "stretches Al–N"}, {"frequency_cm-1": 877, "symmetry": "Ag", "relative_intensity": null, "raman_active": true, "kinetic_energy": "N 87%", "motion": "stretches Al–N"}, {"frequency_cm-1": 880, "symmetry": "Au (∥ b)", "relative_intensity": 11, "raman_active": false, "kinetic_energy": "N 84%, Al 16%", "motion": "stretches Al–N"}, {"frequency_cm-1": 906, "symmetry": "Bg", "relative_intensity": null, "raman_active": true, "kinetic_energy": "N 82%, Al 17%", "motion": "stretches Al–N"}]}, "ground_state": {"method": "r²SCAN", "program": "dft", "energy_above_hull_meV_per_atom": 0, "magnetic_order": "none"}, "notes_on_the_results": {"notes": ["The Born charges, as means over directions and each element's atoms, are 2.26 for Ca, 2.35 for Al and −2.87 for N. A line's dipole needn't follow from the mean Born charges, since their principal values run from 1.79 to 2.64 for Al and from −3.50 to −2.41 for N."]}, "run_times": {"this_property": ["r²SCAN DFPT Γ-point phonons, permittivity and Born charges with their ground state (36 atoms, 32 k-points, further k-points of its own for the field's response): 2.1 min on 16 vCPUs (AMD EPYC)."]}}